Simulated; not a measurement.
{"formula": "Y3Mg", "space_group": "Immm", "property": "magnetic ground state among collinear orders", "method": {"name": "r²SCAN", "program": "dft", "known_error": "On metals with no moment on V to Ni or in an f shell in our tests, it told rightly whether a magnet has a net moment or is an antiferromagnet in 4 of 7, gave moments to 7 of 18 that have no magnetic order, and made weak magnets' moments several times too large. Its competing phases and elements may have used any of our builds. Put on one zero, their energies agreed within 0.13 meV per atom in nine of ten, but about one magnetic run in fifty ended in another state."}, "values": {"magnetic_order": "none", "kind_of_order_is_decided_in_this_method": true, "net_moment_μB_per_formula_unit": 0.0}, "structure": {"cell": {"a": 3.884, "b": 5.445, "c": 11.543}, "sites": [["Y", "2a", 0, 0, 0], ["Y", "4j", 0.5, 0, 0.2754], ["Mg", "2c", 0.5, 0.5, 0]], "relaxed_in": "r²SCAN", "starting_structure": "a calculated one from the Alexandria database"}, "ground_state": {"method": "r²SCAN", "program": "dft", "energy_above_hull_meV_per_atom": 34}, "notes_on_the_results": {"notes": ["No lower state came from starting with parallel or opposed spins."]}}